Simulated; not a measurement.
{"formula": "NdAlGe", "space_group": "I4_1md", "property": "sound speeds, the Debye temperature, and rough estimates of the thermal conductivity", "method": {"name": "Christoffel's equation for sound, starting from the crystal as relaxed in revPBE", "program": "dft", "run_in": "revPBE", "by_quantity": ["Debye temperature, longitudinal speed of sound, transverse speed of sound: revPBE, from the elastic constants"], "in_general": "The elastic constants, from strained cells in the ground state's own method, give the speeds and the Debye temperature. Cahill's model gives the conductivity of a glass, and Slack's formula a rough one for the crystal, with no scattering calculated and the anharmonicity guessed from Poisson's ratio. In our test on 51 measured crystals, with r²SCAN's elastic constants, Slack's was typically off by a factor of 2.6, either way. The ground state's own program gives the stresses. Our own scripts fit the elastic constants to them, and apply the published formulas.", "caveats": ["Our PAW files hold the 4f electrons of Nd in the core, as those of a trivalent ion, so its 4f moments and levels are left out unless a method treats that shell by name."]}, "structure": {"cell": {"a": 4.301, "c": 14.834}, "sites": [["Nd", "4a", 0, 0, 0], ["Al", "4a", 0, 0, 0.4158], ["Ge", "4a", 0, 0, 0.582]], "relaxed_in": "revPBE", "starting_structure": "a calculated one from the Materials Project"}, "values": {"longitudinal_sound_speed_of_a_polycrystal_in_km/s": 4.84, "shear_sound_speed_of_a_polycrystal_in_km/s": 2.88, "Debye_mean_of_the_sound_speeds_in_km/s": 3.18, "highest_sound_speed_in_any_direction_in_km/s": 5.21, "lowest_sound_speed_in_any_direction_in_km/s": 2.45, "acoustic_impedance_of_a_polycrystal_in_MRayl": 28.6, "Debye_temperature_from_the_elastic_constants_in_K": 334, "least_lattice_thermal_conductivity_at_300_K_by_Cahill's_model_in_W/(m_K)": 0.68, "lattice_thermal_conductivity_at_300_K_by_Slack's_formula_in_W/(m_K)": null}, "notes_on_the_results": {"notes": ["Sound, from the elastic constants by the DFT code's revPBE: in a polycrystal 4.84 km/s lengthwise and 2.88 in shear, from a bulk modulus of 72.8 GPa, a shear modulus of 49.1 GPa and a density of 5.90 g/cm³. Its acoustic impedance is 28.6 MRayl.", "The three waves' speeds in km/s are 4.39, 3.26 and 2.98 along a; 5.21, 2.98 and 2.98 along c. Over all directions they range from 2.45 to 5.21.", "Debye temperature: 334 K, from a mean speed of 3.18 km/s, which is over the single crystal's directions and weights the slowest waves most.", "Cahill's model gives 0.68 W/(m K) at 300 K for the conductivity that its lattice would have as a glass, which is roughly the least that it could have.", "In revPBE it is a metal, whose electrons carry and scatter heat, so Slack's estimate is left out."]}, "run_times": {"this_calculation": ["revPBE relaxation in a fixed cell for the elastic constants, 4 runs (6 atoms, 16×16×16 k-mesh): from 32 s (4 steps) to 1.9 min (5 steps) on 16 vCPUs (AMD EPYC), summing to 4.2 min."]}}